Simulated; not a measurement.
{"formula": "Ca2MgAsP", "space_group": "Cmc2_1", "property": "band gap", "method": {"name": "HSE06, without phonons or spin–orbit coupling, but for the values that name the coupling", "program": "dft", "known_error": "In our tests on 150 semiconductors to which it gave 1 to 4 eV, HSE06 missed the measured gap by 0.3 eV on average, and was up to about 1 eV too narrow in ionic ones."}, "notes": ["In our tests on 16 gaps under 4 eV, HSE06 with the coupling was 0.2 eV narrower than measured on average, and it can be 1 eV narrower in an ionic crystal.", "Coordinates of k are in the reciprocal axes of the conventional cell."], "structure": {"cell": {"a": 4.219, "b": 15.943, "c": 7.286}, "sites": [["Ca", "4a", 0, 0.0388, 0], ["Ca", "4a", 0, 0.2051, 0.35], ["Mg", "4a", 0, 0.4016, 0.1576], ["As", "4a", 0, 0.4375, 0.7951], ["P", "4a", 0, 0.1755, 0.7465]], "relaxed_in": "r²SCAN", "starting_structure": "a calculated one from the Open Quantum Materials Database"}, "values": {"band_gap_eV": 2.04, "gap_type": "indirect", "valence_top_at": "Γ", "conduction_bottom_at": "zone-boundary point k = (0, 1, 0)", "least_direct_gap_eV": 2.24, "least_direct_gap_at": "zone-boundary point k = (0, 1, 0)", "band_gap_with_spin_orbit_eV": 1.99}, "ground_state": {"method": "r²SCAN", "program": "dft", "energy_above_hull_meV_per_atom": 0, "band_gap_eV": 1.7, "magnetic_order": "none"}, "notes_on_the_results": {"notes": ["The gap with spin–orbit coupling is HSE06's, less the 0.05 eV that the coupling takes from the gap in r²SCAN on this structure."]}, "run_times": {"this_property": ["HSE06 single point with band energies (10 atoms, 48 k-points, bands at 1 k-point): 34 s on 16 vCPUs (AMD EPYC).", "r²SCAN+SOC single point with band energies (10 atoms, 48 k-points, with a search for the band edges over many further k-points): 36 s on 16 vCPUs (AMD EPYC).", "Together these used 19 vCPU-minutes.", "Of these, the runs added for a study of the band edges with spin–orbit coupling (methods run: r²SCAN+SOC) used 9.6 vCPU-minutes.", "A calculation may also rest on runs that weren't added for it."]}}